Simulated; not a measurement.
{"step": "NH3* + O* → NH2* + OH*", "face": "Mo(110)", "about": "Part of a network of reactions for the thermal atomic layer deposition of Mo on itself. The slab was cut from the crystal at rev-vdW-DF2's lattice (a = 3.149 Å), and is 6.7 Å thick, with its lowest 50% of atoms held. In rev-vdW-DF2's tests of this slab with Cl, CO and an adatom, a finer k-mesh than the energies' moved an energy of adsorption by up to 0.03 eV (1.5%), a wider cell (where the site was the same) by 0.02 eV (0.8%), and more held layers by 0.02 eV (0.9%), where the percentages are of those energies' mean size. ", "method": "Plane-wave PAW DFT in our DFT code. rev-vdW-DF2 made the structures and vibrations, from starts that learned potentials proposed, and r²SCAN+rVV10, optB88-vdW and RPBE are single points on those structures. optB88-vdW is close kin to rev-vdW-DF2, so their agreement shows little, and RPBE has no dispersion, so it binds large fragments too weakly. A star marks what is adsorbed. Each fragment is alone in its cell on a clean face, where a film that grows is crowded and rough. Energies are electronic, with no zero-point energy unless they say so. The slab is Mo64, with its lowest 32 atoms held, in a cell of 1.12 nm² by 22.5 Å, with a dipole correction. Its k-mesh is 2×2 shifted for structures and 3×3 for energies, which are extrapolated from a Gaussian smearing of 0.2 eV. Each energy had a search for lower electronic states. rev-vdW-DF2's also tested for a magnet, and the other methods have spin only where it found one. Wavenumbers are with the slab held still, so by the reduced mass the stretch of a bond to one of its atoms is too low, by up to about half where that atom is much the lighter. Reactants and products are each at their lowest found, and apart, from runs that aren't among those timed here. Atoms count as bonded within 1.22 times the sum of their covalent radii plus 0.1 Å, and hollows of different stacking aren't told apart.", "search": "The learned potential PET-MAD began 18 scans and 40 guesses with the bonds half made, and refined the lowest, which it also tried at 24 other places. Another learned potential climbed from 32 copies of the lowest tops. DFT tried 3 of the lowest paths, and a lower one may exist. Moves between sites and conformers are taken to be faster than the step. One calculator jumped between all these structures, which is the likely cause of any warning on its trajectory's energy.", "known_errors": ["Against 15 barriers of small molecules on Ru, Rh, Ir and NiAl, derived from measurements (three are those of functionals that match molecular beams, one of them RPBE), the mean absolute error was 0.41 eV (46% of the mean size) in rev-vdW-DF2, 0.50 (55%) in r²SCAN+rVV10, 0.35 (39%) in optB88-vdW and 0.16 (18%) in RPBE. On average rev-vdW-DF2 put the 7 from the gas 0.56 eV (77%) too low, the 5 splittings on the surface 0.29 eV (31%) too low and the 3 recombinations 0.28 eV (22%) too high. In rev-vdW-DF2, 29 differences between them of over 0.2 eV (0.87 on average) were 58% off, and 86% had the right sign. So rev-vdW-DF2 missed our pass mark (0.2 eV and 25%, with differences under 50% off and 85% right in sign). RPBE met it. Trends between faces are barely tested. No measured case had a halogen, a precursor or a large ligand, or was on Mo or a silicide.", "A random 162 steps were searched again on PET-MAD alone, about three times as hard and from another seed. In rev-vdW-DF2 its top was over 0.1 eV lower (about 14% of a typical barrier) in 24, and that much higher in 11. Only 10 of the lower ones were converged saddles that lead to the products, and those were at most 0.5 eV lower.", "As a test of the program alone, VASP made r²SCAN+rVV10 single points on the same structures for 1099 steps of smaller fragments without spin. Its barriers differed from our DFT code's by a mean 0.004 eV (0.6% of their mean size), and by at most 0.03."], "outcome": "The top is a saddle that was converged on DFT's forces, with a negative curvature along its mode. DFT relaxations from its two sides gave the structures before and after it. Those could stop at 0.05 eV/Å, so either may be a shelf and no true minimum.", "top_above_the_reactants_eV": {"rev-vdW-DF2": 0.94, "r²SCAN+rVV10": 0.95, "optB88-vdW": 0.94, "RPBE": 1.04, "range": "0.10 eV, 10% of their mean size (0.01 eV without RPBE)"}, "reaction_energy_eV": {"rev-vdW-DF2": 0.29, "r²SCAN+rVV10": 0.26, "optB88-vdW": 0.3, "RPBE": 0.46, "range": "0.20 eV, 61% of their mean size (0.04 eV without RPBE)", "signs": "agree"}, "rates": {"about": "By transition-state theory, at kT/h over the highest in free energy of the top and the two sides, with no tunnelling, diffusion or count of equivalent paths. Where two fragments meet, a constant is per site, and is to be multiplied by both coverages. The adsorbate's atoms vibrate harmonically on a rigid slab, with imaginary modes and those under 50 cm⁻¹ raised to that, which understates the entropy of what is loosely bound.", "°C": [200, 300, 400], "forward": {"rev-vdW-DF2_zero_point_change_to_the_top_eV": -0.1, "rev-vdW-DF2_prefactor_over_the_top_at_300_°C_per_s": "1.2e+12", "log10_rate_constant_per_s": {"rev-vdW-DF2": [3.1, 4.7, 5.8], "r²SCAN+rVV10": [3.0, 4.6, 5.7], "optB88-vdW": [3.1, 4.7, 5.8], "RPBE": [2.0, 3.8, 5.0], "range": [1.1, 0.9, 0.8], "range_without_RPBE": [0.1, 0.1, 0.1]}}, "backward": {"rev-vdW-DF2_zero_point_change_to_the_top_eV": -0.07, "rev-vdW-DF2_prefactor_over_the_top_at_300_°C_per_s": "9.2e+12", "log10_rate_constant_per_s": {"rev-vdW-DF2": [6.6, 7.8, 8.6], "r²SCAN+rVV10": [6.3, 7.5, 8.3], "optB88-vdW": [6.8, 7.9, 8.7], "RPBE": [7.4, 8.4, 9.1], "range": [1.1, 0.9, 0.8], "range_without_RPBE": [0.5, 0.4, 0.4]}}}, "in_rev-vdW-DF2": {"apart": {"NH3*": "N to 1 Mo", "O*": "O to 3 Mo", "NH2*": "N to 2 Mo", "OH*": "O to 3 Mo"}, "along_the_path": {"before": {"eV_against_the_top_on_the_structures_mesh": -1.07, "parting_N1–H3_Å": 1.03, "forming_H3–O5_Å": 2.14, "bonded": "N to 1 Mo; O to 3 Mo"}, "top": {"eV_against_the_top_on_the_structures_mesh": 0.0, "parting_N1–H3_Å": 1.87, "forming_H3–O5_Å": 1.01, "bonded": "N to 1 Mo; O to 3 Mo"}, "after": {"eV_against_the_top_on_the_structures_mesh": -0.11, "parting_N1–H3_Å": 3.14, "forming_H3–O5_Å": 0.97, "bonded": "N to 1 Mo; O to 3 Mo"}}, "at_the_top": {"bonds_to_the_slab_Å": {"N1–Mo(s)": [2.05], "O5–Mo(s)": [2.14, 2.21, 2.21]}, "own_bonds_Å": {"N1–H2": 1.02, "N1–H4": 1.02, "H3–O5": 1.01}, "bader_charge_e": -1.1, "bader_charges_e": {"N1": -1.18, "H2": 0.35, "H3": 0.6, "H4": 0.35, "O5": -1.23}, "work_function_eV": {"clean": 4.84, "with_it": 4.38}, "d_band_centre_of_the_bonded_atoms_when_clean_eV": -0.21, "largest_move_of_a_slab_atom_Å": 0.26, "wavenumbers_cm-1": "179i 124 229 244 369 427 495 562 587 606 871 1472 2887 3364 3457", "structure_Å": "N1 0.00 0.00 2.25; H2 0.33 0.79 2.82; H3 1.52 -1.08 2.09; H4 -0.63 -0.57 2.82; O5 2.10 -1.49 1.37; Mo(s) -0.32 0.22 0.24; Mo(s) 0.61 -2.38 0.01; Mo(s) 2.45 0.22 0.01; Mo(s) 3.48 -2.47 0.06"}}, "notes_on_the_results": {"doubts": ["The minimum just before the top, with the reactants side by side, lies 0.13 eV below them apart, so the barrier from there is that much higher."]}, "run_times": ["a search for a fragment's poses with the learned potential PET-MAD (68 atoms): 48 s on 16 vCPUs (AMD EPYC).", "a search for a step's saddles with the learned potential PET-MAD (69 atoms): 311 s on 16 vCPUs (AMD EPYC).", "rev-vdW-DF2 search for a saddle and its ends in our DFT code, with the learned potential PET-MAD choosing the steps, 2 runs (69 atoms): 229 to 436 s each on 16 vCPUs (AMD EPYC).", "rev-vdW-DF2 relaxation of a slab in our DFT code (64 atoms): 29 s on 16 vCPUs (AMD EPYC).", "rev-vdW-DF2 single point on a slab in our DFT code, with a search for lower electronic states, 3 runs (64 to 69 atoms): 19 to 242 s each on 16 vCPUs (AMD EPYC).", "r²SCAN+rVV10 single point on a slab in our DFT code, with a search for lower electronic states, 2 runs (64 to 69 atoms): 94 to 123 s each on 16 vCPUs (AMD EPYC).", "optB88-vdW single point on a slab in our DFT code, with a search for lower electronic states, 2 runs (64 to 69 atoms): 37 to 45 s each on 16 vCPUs (AMD EPYC).", "RPBE single point on a slab in our DFT code, with a search for lower electronic states, 2 runs (64 to 69 atoms): 32 to 44 s each on 16 vCPUs (AMD EPYC).", "searches for saddles and their ends with a learned potential, and not DFT (69 atoms): 17 s on one shared H100.", "rev-vdW-DF2 force constants of an adsorbate by finite differences in our DFT code (69 atoms): 321 s on 16 vCPUs (AMD EPYC)."]}